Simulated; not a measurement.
{"formula": "Mn2Ir", "space_group": "Pnma", "property": "altermagnetism and spin splitting", "method": {"name": "r²SCAN", "program": "dft", "known_error": "Its classing of a given order agreed with a second analysis for all 137 antiferromagnets in our tests, so it is as sure as the calculated order and structure."}, "notes": ["The values leave out spin–orbit coupling.", "The remaining notes are on the crystal's structure and ground state.", "r²SCAN can give a metal moments that are too large, or that the real one lacks, and can choose the wrong order.", "r²SCAN's large moments on Mn made several metals' volumes over 5% too large in our tests."], "caution": "The crystal's structure or ground state is in some doubt; see the notes after the results.", "structure": {"cell": {"a": 5.397, "b": 3.81, "c": 8.087}, "sites": [["Mn", "4c", 0.1163, 0.25, 0.2404], ["Mn", "4c", 0.1332, 0.25, 0.5831], ["Ir", "4c", 0.1322, 0.25, 0.9134]], "relaxed_in": "r²SCAN", "starting_structure": "a calculated one from the Alexandria database"}, "values": {"is_altermagnet": false, "largest_spin_moment_within_a_sphere_μB": 3.68, "best_other_order_less_best_altermagnet_meV_per_magnetic_atom": -72}, "ground_state": {"method": "r²SCAN", "program": "dft", "energy_above_hull_meV_per_atom": 14, "magnetic_order": "antiferromagnetic"}, "notes_on_the_results": {"notes": ["In the calculated order, spins are opposed in all of the Mn1–Mn2 pairs at 2.66 Å and in none of the Mn1–Mn1 pairs at 2.70 Å. An element's sites are numbered as they come in the structure. The real crystal's pattern can be another.", "It isn't an altermagnet, since an inversion takes one spin's atoms to the other's, which makes the two spins' bands the same at every k-point. Of the orders that were searched, the best altermagnet lies 72 meV per Mn higher.", "The remaining notes are on the crystal's structure and ground state.", "The crystal lies 14 meV per atom above another structure of this formula, one from our own calculations in space group Cmmm."]}}